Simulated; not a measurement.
{"formula": "Fe2IrI8", "space_group": "Cm", "property": "magnetic ground state among collinear orders", "method": {"name": "r²SCAN+U+rVV10 (U = 2.5 eV on Fe)", "program": "dft", "known_error": "On oxides and halides with a U in our tests, it told rightly whether a magnet has a net moment or is an antiferromagnet in 158 of 184, missed measured ordered moments by 0.3 μB on average, and gave an order to 10 of 11 that really have none. Its competing phases and elements may have used any of our builds. Put on one zero, their energies agreed within 0.13 meV per atom in nine of ten, but about one magnetic run in fifty ended in another state."}, "notes": ["The moments are spins alone, and a site's is that within a sphere whose radius is about 0.4 of its atom's shortest bond.", "A label such as Fe1 counts that element's sites, in the structure's order.", "The values with spin–orbit coupling rest on a further run, with no atom moved and the spins started along c. All the others leave it out.", "In our tests on five chlorides and bromides, the gap in r²SCAN with a U was up to 1.5 eV too narrow.", "With spin–orbit coupling a gap in r²SCAN+U+rVV10 is usually too narrow, so it needn't be nearer the real one than the gap without.", "With a U, an order of the d orbitals can distort a crystal far more than it really does."], "caution": "Some of these results are doubtful; see the notes after them.", "values": {"magnetic_order": "antiferromagnetic", "kind_of_order_is_decided_in_this_method": true, "net_moment_μB_per_formula_unit": 0.0, "site_moments_μB": {"Fe1": [3.77, -3.77], "Fe2": [3.53, -3.53], "Ir": [0.07, -0.07], "I4": [0.1, -0.1], "I3": [0.15, -0.15], "I2": [0.04, -0.04], "I5": [0.1, -0.1], "I6": [0.04, -0.04]}, "with_spin_orbit": {"sizes_of_spin_moments_μB": {"Fe": {"from": 3.52, "to": 3.73}}}, "without_it_on_the_same_k_points": {"sizes_of_spin_moments_μB": {"Fe": {"from": 3.53, "to": 3.77}}}, "list_of_orders": [{"order": "the ground state's order (spins opposed in none of the Fe1–Fe2 pairs at 4.81 Å, all at 4.94 Å and none of the Fe1–Fe1 pairs at 6.80 Å)", "energy_meV_per_magnetic_atom": -9.6}, {"order": "spins opposed in all of the Fe1–Fe2 pairs at 4.81 Å, none at 4.94 Å and all of the Fe1–Fe1 pairs at 6.80 Å", "energy_meV_per_magnetic_atom": -7.5}, {"order": "spins opposed in all of the Fe1–Fe2 pairs at 4.81 Å, none at 4.94 Å and none of the Fe1–Fe1 pairs at 6.80 Å", "energy_meV_per_magnetic_atom": -7.5}, {"order": "parallel spins", "energy_meV_per_magnetic_atom": 0}]}, "structure": {"cell": {"a": 14.385, "b": 8.201, "c": 6.791, "beta": 90.17}, "sites": [["Fe", "2a", 0, 0, 0], ["Fe", "2a", 0.3257, 0, 0.161], ["Ir", "2a", 0.1551, 0, 0.5831], ["I", "2a", 0.3193, 0, 0.7728], ["I", "2a", 0.4979, 0, 0.2557], ["I", "2a", 0.8301, 0, 0.9147], ["I", "2a", 0.9932, 0, 0.3844], ["I", "4b", 0.0867, 0.2352, 0.8206], ["I", "4b", 0.2274, 0.23, 0.3487]], "relaxed_in": "r²SCAN+U+rVV10 (U = 2.5 eV on Fe)", "starting_structure": "a calculated one from the Alexandria database"}, "ground_state": {"method": "r²SCAN+U+rVV10", "program": "dft", "energy_above_hull_meV_per_atom": 105}, "notes_on_the_results": {"notes": ["By their coarse meshes of k-points, the list's energies can be several meV off.", "The crystal's relaxation began in space group C2/m with 11 atoms in the primitive cell, and didn't keep that symmetry.", "Spins are parallel out to 4.81 Å, and opposed in all of the Fe1–Fe2 pairs at 4.93 Å and in none of the Fe1–Fe1 pairs at 6.79 Å. The spins form alternating (010) layers, 4.1 Å apart.", "This is the lowest state found from 18 collinear starts. The list's distances and energies, per Fe, are from rougher runs with fewer k-points, on the structure relaxed from parallel spins. With the two compared states relaxed and with the full k-points, this state lies 9.9 meV per Fe below parallel spins. The list leaves out further states, from −7.2 up.", "The electrons with a U may settle in several states, and this is the lowest that a search found in this cell. The orbitals with a U have less symmetry than the starting structure, and the atoms were free to follow. A run that starts from free atoms' orbitals, with high parallel spins, ends instead in a metal. That lies 16 meV per atom above the lowest state that a search of the orbitals finds, with both on a starting guess that a learned potential had relaxed and DFT hadn't.", "The ground state's band edges weren't searched for again with spin–orbit coupling, so its gap with that may be too wide."]}}